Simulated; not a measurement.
{"formula": "CrF3", "space_group": "R-3c", "property": "core-level binding energy in X-ray photoemission", "of": {"line": "F 1s"}, "method": {"name": "r²SCAN+U (U = 1 eV on Cr) without the valence electrons' spin–orbit coupling, with a core electron taken out of one atom in a supercell of 64 atoms, and the valence electrons relaxed (ΔSCF)", "program": "dft", "known_error": "We have set no line with a U against a measurement. Without one, r²SCAN's own energies in crystals with a gap were usually too high, by up to 1.3 eV for a 1s line and 3.8 for others."}, "notes": ["The spins were started in the crystal's antiferromagnetic order.", "Counted from the valence band's top, an energy tells as much of that top as of the atom's charge, and a spectrum that is counted from the Fermi level would lie higher.", "The energies are the calculation's own, with no measured line to set their scale. In the supercell, the DFT code's search for a lower state of the electrons was off. Satellites, vibrations and surfaces are left out.", "The remaining notes are on the crystal's structure and ground state.", "In our tests on five chlorides and bromides, the gap in r²SCAN with a U was up to 1.5 eV too narrow. We have tested no fluoride, whose gap may be several eV too narrow.", "r²SCAN+U can choose the wrong magnetic order, or give one to a crystal that really has none."], "caution": "The crystal's structure or ground state is in some doubt; see the notes after the results.", "values": {"binding_energy_from_the_valence_band_top_eV": 682.93, "counted_from": "the valence band's top"}, "structure": {"cell": {"a": 4.916, "c": 13.296}, "sites": [["Cr", "6b", 0, 0, 0], ["F", "18e", 0.3685, 0, 0.25]], "relaxed_in": "r²SCAN+U (U = 1 eV on Cr)", "starting_structure": "a measured one from the Crystallography Open Database"}, "ground_state": {"method": "r²SCAN+U", "program": "dft", "energy_above_hull_meV_per_atom": 0, "magnetic_order": "antiferromagnetic"}, "notes_on_the_results": {"notes": ["The same calculation in plain r²SCAN gives 683.36 eV.", "The hole leaves the supercell charged. The DFT code adds 0.77 eV for its periodic images, with the electrons' permittivity of 2.9 to 3.1 that it gives in PBEsol+U.", "The remaining notes are on the crystal's structure and ground state.", "In rougher runs, whose k-points may differ, another magnetic order lies only 2.6 meV per Cr above the one that is given, and has a gap in r²SCAN+U that is about 0.5 eV narrower."]}, "run_times": {"this_property": ["r²SCAN+U single point (8 atoms, 72 k-points, spin-polarised): 6 s on 4 vCPUs (AMD EPYC).", "PBEsol+U DFPT permittivity and Born charges with their ground state (8 atoms, 100 k-points, further k-points of its own for the field's response, spin-polarised): 11 s on 16 vCPUs (AMD EPYC).", "pydefect, image-charge correction: 2 s on 4 vCPUs (AMD EPYC).", "r²SCAN+U ΔSCF core-level binding energy from a ground state and a core-hole run (64 atoms, 9 k-points, spin-polarised): 1.8 min on 16 vCPUs (AMD EPYC).", "r²SCAN single point (8 atoms, 72 k-points, spin-polarised): 6 s on 4 vCPUs (AMD EPYC).", "r²SCAN ΔSCF core-level binding energy from a ground state and a core-hole run (64 atoms, 9 k-points, spin-polarised): 2.6 min on 16 vCPUs (Intel Xeon).", "Together these used 75 vCPU-minutes."]}}